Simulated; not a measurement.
{"formula": "RbClO3", "space_group": "R3m", "property": "relaxed structure and ground state", "method": {"name": "vdW-DF-cx", "program": "VASP 6.6.1", "in_general": "The crystal is relaxed with density functional theory in VASP, a plane-wave PAW code, using vdW-DF-cx, a nonlocal van der Waals functional, with spin. DFT starts from a learned potential's guess (PET-MAD or PET-OMat) where that lies near the starting structure, and from the starting structure too where the guess goes far. A few collinear magnetic orders are tried wherever a moment survives, and the relaxation keeps the starting symmetry unless such an order lowers it. All this is at 0 K, for perfectly ordered crystals, without zero-point energy, spin–orbit coupling or a Hubbard U. VASP gives the energies, forces and stresses, and our own optimiser moves the atoms and the cell, with the stress corrected for the finite cutoff."}, "structure": {"cell": {"a": 6.068, "c": 8.189}, "sites": [["Rb", "3a", 0, 0, 0], ["Cl", "3a", 0, 0, 0.4644], ["O", "9b", 0.133, 0.867, 0.3939]], "relaxed_in": "vdW-DF-cx", "starting_structure": "a measured one from the Crystallography Open Database", "before_relaxation": {"space_group": "R3m", "cell": {"a": 6.092, "c": 8.173}, "sites": [["Rb", "3a", 0, 0, 0], ["Cl", "3a", 0, 0, 0.4668], ["O", "9b", 0.1296, 0.8704, 0.3981]]}}, "values": {"volume_Å3_per_atom": 17.41, "density_g_per_cm3": 3.22, "formation_energy_eV_per_atom": -0.84, "band_gap_eV": 5.11, "least_direct_gap_eV": 5.11, "magnetic_order": "none"}, "measured": ["Measured at an unlisted temperature: a = 6.092 Å and c = 8.173 Å (Brunton, Materials Research Bulletin 8, 791, 1973; COD 1524107). The relaxed volume is 0.6% smaller. In the measured cell, the relaxed fractional coordinates put every atom within 0.04 Å of its measured place."], "notes_on_the_results": {"notes": ["Relaxed RbClO₃: space group R3m, 5 atoms in the primitive cell, 17.41 Å³ per atom, 3.22 g/cm³", "Neighbours: Rb has 12 O (3 at 3.07, 6 at 3.09 and 3 at 3.52 Å) [distorted RbO₁₂ cuboctahedron]. Cl has 3 O at 1.51 Å. O has 1 Cl at 1.51 Å and 4 Rb (1 at 3.07, 2 at 3.09 and 1 at 3.52 Å). The shortest Rb–Cl distance is 3.66 Å.", "Formation energy: −0.840 eV per atom, from bcc Rb (space group Im-3m), Cl₂ molecules and O₂ molecules.", "Magnetism: no moments survive from a start with parallel spins.", "Band gap (vdW-DF-cx): 5.11 eV, direct, at the zone-boundary point k = (0, 0, 1.5). Here k is in the reciprocal axes of the conventional cell."]}, "run_times": {"this_calculation": ["VASP, vdW-DF-cx single point, 2 runs (5 atoms): 19 s (256 k-points) and 23 s (54 k-points, spin-polarised, light settings) on 16 vCPUs.", "The learned potential PET-OMat, finite-difference Hessian to precondition DFT's relaxation (5 atoms): 12 s on 4 vCPUs (Intel Xeon).", "VASP, vdW-DF-cx relaxation (5 atoms, 54 k-points, 3 steps): 45 s on 16 vCPUs (Intel Xeon).", "VASP, vdW-DF-cx single point with band energies (5 atoms, 108 k-points, bands at 103 k-points): 41 s on 16 vCPUs (AMD EPYC).", "Together these used 35 vCPU-minutes."]}}